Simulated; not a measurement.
{"formula": "AlV3O6", "space_group": "C2", "property": "band gap", "method": {"name": "HSE06, without phonons or spin–orbit coupling", "program": "dft", "known_error": "In our tests on seven magnetic oxides of Ti or V, HSE06's gap was 0.9 to 2.2 eV wider than the measured one."}, "notes": ["Whether the gap is direct is left open, since the calculated cell is nearly 3 copies of a smaller one, whose bands it folds together.", "HSE06 can hold up moments and open a false gap in a compound that is really a metal, as many with one d electron or a mixed valence are.", "The remaining notes are on the crystal's structure and ground state.", "r²SCAN+U can choose the wrong magnetic order, or give one to a crystal that really has none.", "With a U, an order of the d orbitals can distort a crystal far more than it really does."], "caution": "The crystal's structure or ground state is in some doubt; see the notes after the results.", "values": {"band_gap_eV": 1.38, "gap_type": null, "least_direct_gap_eV": null, "sizes_of_the_largest_moments_within_atomic_spheres_μB": {"V": 1.58}}, "structure": {"cell": {"a": 10.132, "b": 5.845, "c": 14.361, "beta": 90.18}, "sites": [["Al", "4c", 0.0012, 0, 0.1281], ["Al", "4c", 0.1672, 0.4923, 0.4546], ["V", "2a", 0, 0.4973, 0], ["V", "2b", 0, 0.9888, 0.5], ["V", "4c", 0.0867, 0.2508, 0.667], ["V", "4c", 0.0886, 0.7361, 0.669], ["V", "4c", 0.1656, 0.5052, 0.8279], ["V", "4c", 0.1663, 0.9923, 0.3325], ["V", "4c", 0.2499, 0.2486, 0.9987], ["O", "4c", 0.0024, 0.995, 0.253], ["O", "4c", 0.0146, 0.4923, 0.7398], ["O", "4c", 0.0783, 0.7428, 0.4186], ["O", "4c", 0.08, 0.2369, 0.4182], ["O", "4c", 0.0828, 0.747, 0.9138], ["O", "4c", 0.0837, 0.2503, 0.9138], ["O", "4c", 0.1654, 0.9929, 0.5846], ["O", "4c", 0.1668, 0.4974, 0.063], ["O", "4c", 0.1674, 0.999, 0.0848], ["O", "4c", 0.1735, 0.4935, 0.5792], ["O", "4c", 0.2416, 0.2765, 0.7409], ["O", "4c", 0.2425, 0.724, 0.7434]], "relaxed_in": "r²SCAN+U (U = 1 eV on V)", "starting_structure": "a calculated one from the Materials Project"}, "ground_state": {"method": "r²SCAN+U", "program": "dft", "energy_above_hull_meV_per_atom": 76, "band_gap_eV": 0.19, "magnetic_order": "ferrimagnetic", "kind_of_order_is_decided_in_this_method": false}, "notes_on_the_results": {"notes": ["The remaining notes are on the crystal's structure and ground state.", "The crystal's relaxation began in space group P-3m1 with 40 atoms in the primitive cell, and didn't keep that symmetry.", "The magnetic order is undecided, since the lowest states are too close to rank with confidence.", "The gap depends on the order: in r²SCAN+U and on the same k-points, another state, with a net moment of 1.0 μB per formula unit, has a gap that is 0.06 eV wider."]}, "run_times": {"this_property": ["HSE06 single point with band energies, 2 runs (40 atoms, 24 k-points, spin-polarised): 2.4 min (bands at 5 k-points) and 4.4 min (bands at 9 k-points) on 32 vCPUs (AMD EPYC)."]}}